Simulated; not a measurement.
{"formula": "Ba3SrCl8", "space_group": "I4/mmm", "property": "electric field gradients and quadrupole couplings", "method": {"name": "r²SCAN+rVV10", "program": "dft", "known_error": "In our tests on 74 crystals, 83 quadrupole couplings of various elements lay typically 10% from the measured ones, and within 25% four times in five, though small ones can be far off."}, "notes": ["The gradients are for atoms at rest. Vzz is the tensor's principal value of largest size. A coupling is the size of eQVzz/h, for the isotope's tabulated quadrupole moment Q (Stone, IAEA, INDC(NDS)-0833, 2021). A site's number counts its element's sites in the structure's order.", "The remaining notes are on the crystal's structure and ground state.", "The gap of a halide in r²SCAN+rVV10 is typically 25 to 35% too narrow, by our tests."], "values": {"sites": {"Ba1": {"Vzz_1e21_V_per_m2": 1.69, "asymmetry": 0.0, "isotope": "137Ba", "quadrupole_coupling_size_MHz": 9.63, "highest_NQR_line_MHz": 4.81}, "Ba2": {"Vzz_1e21_V_per_m2": -0.81, "asymmetry": 0.0, "isotope": "137Ba", "quadrupole_coupling_size_MHz": 4.63, "highest_NQR_line_MHz": 2.32}, "Sr": {"Vzz_1e21_V_per_m2": 0.011, "asymmetry": 0.0, "isotope": "87Sr", "quadrupole_coupling_size_MHz": 0.083, "highest_NQR_line_MHz": 0.014}, "Cl": {"Vzz_1e21_V_per_m2": 0.91, "asymmetry": 0.17, "Vzz_axis": "towards a neighbouring Sr", "isotope": "35Cl", "quadrupole_coupling_size_MHz": 1.79, "highest_NQR_line_MHz": 0.898}}}, "structure": {"cell": {"a": 7.208, "c": 14.407}, "sites": [["Ba", "2a", 0, 0, 0], ["Ba", "4d", 0, 0.5, 0.25], ["Sr", "2b", 0, 0, 0.5], ["Cl", "16m", 0.2443, 0.2443, 0.3777]], "relaxed_in": "r²SCAN+rVV10", "starting_structure": "a calculated one from the Alexandria database"}, "ground_state": {"method": "r²SCAN+rVV10", "program": "dft", "energy_above_hull_meV_per_atom": 22, "magnetic_order": "none"}, "notes_on_the_results": {"notes": ["By Löwdin's projections, Cl's p orbital along the axis of Vzz holds 1.84 electrons, and the two across it 1.84 each on average. These counts move charge from anions to cations, so they compare only between sites with like neighbours, and to about 0.03 electron. In our tests an imbalance of under 0.2 electron followed the gradient poorly."]}, "run_times": {"this_property": ["r²SCAN+rVV10 single point with electric field gradients (12 atoms, 5×5×5 k-mesh): 31 s on 4 vCPUs (Intel Xeon).", "r²SCAN+rVV10 single point (12 atoms, 5×5×5 k-mesh): 36 s on 4 vCPUs (Intel Xeon).", "Together these used 4.5 vCPU-minutes."]}}